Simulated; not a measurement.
{"material": "Fm-3m LaS(100) on Pm-3m Sc₃InN(100)", "family": "joints between two conductors", "design": {"substrate": "Sc3InN", "film": "LaS", "fit": 1}, "method": "One abrupt interface between two stoichiometric slabs in vacuum, at 0 K, with the film strained to the substrate. Indices are on the axes of each space group's standard setting. Each crystal was relaxed beforehand in r²SCAN+rVV10 in VASP. The learned potential PET-MAD ranked its faces and endings, and with D3 chose the arrangement, and but for magnetic metals and some other magnets set the film's thinning and inner displacements and each slab's far face, which DFT holds as they are. r²SCAN+rVV10 in our DFT code (PAW, 480 eV, dipole correction) relaxed up to 6 Å on each side of the interface, and the same atoms of each slab alone, for up to three pairs of endings. The values are those of the pair with the highest work of separation less the cost of its two cuts, which is the potential's less what the bare slabs gain in DFT.", "check_against_measurements": {"summary": "The works were compared with published values for 30 pairs. The 6 pairs of solid elements, whose values rest on estimated surface energies, were 0.27 J/m² off (root mean square), but the 24 of a metal on a carbide, nitride or boride, mostly measured as liquid drops and then raised by 28% (the median by which the solid metals' calculated surface energies exceed their liquids' measured surface tensions), were 1.3 J/m² too high on average, and their differences hardly beat predicting none (1.15 against 1.26 J/m²). The work functions of 41 faces, nearly all of elements, were 0.31 eV off, and 0.11 eV too low on average. Works between other compounds, and the distance, are unchecked. About a fifth of the library was added after this comparison: most of its magnets, ordered alloys and semimetals, every crystal of over 24 atoms, and those with Pr, Nd or a noble gas.", "properties": {"work of separation": {"bar": "missed, with an error in a change of 1.18 J/m², against a bar of 0.45 and 1.44 for predicting no change", "least_change_taken_as_resolved": "1.45 J/m²"}, "contact potential": {"bar": "missed, with an error in a change of 0.41 eV, against a bar of 0.30 and 0.82 for predicting no change", "least_change_taken_as_resolved": "0.45 eV"}}}, "warnings": ["Nothing tests how far the two crystals would react in time, or whether this interface could be grown. Other faces, endings or oxygen contents can give very different values."], "caution": "Some of these results are doubtful; see the notes after them.", "substrate": {"formula": "Sc3InN", "space_group": "Pm-3m", "lattice_lengths_A": [4.453, 4.453, 4.453], "face": "(100)", "cells_in_the_ending": 1, "outer_planes_before_relaxing": "Sc₂N, ScIn at 2.2 Å", "on_the_relaxed_bare_face": "each element's outermost atom lies at a depth of 0.0 Å for Sc, 0.1 Å for N and 2.3 Å for In", "bare_work_function_eV": 3.38}, "film": {"formula": "LaS", "space_group": "Fm-3m", "lattice_lengths_A": [5.866, 5.866, 5.866], "face": "(100)", "cells_in_the_ending": 1, "outer_planes_before_relaxing": "LaS, LaS at 2.9 Å", "on_the_relaxed_bare_face": "each element's outermost atom lies at a depth of 0.0 Å for S and 0.3 Å for La", "note": "The lattice lengths are the unstrained crystal's, and the bare levels the strained film's.", "bare_work_function_eV": 2.1}, "fit": "5 cells of LaS(100) on 4 of Sc₃InN(100), with [031] along [010], in 79.3 Å² and 100 atoms; the film is strained by −4.0% and −4.0% in the plane and +1.2% along its normal", "values": {"work_of_separation_J_per_m2": 1.24, "shortest_distance_across_A": 2.71, "contact_potential_eV": -1.28}, "standard_errors": {"work_of_separation_J_per_m2": 0.09, "contact_potential_eV": 0.12, "shortest_distance_across_A": 0.11}, "definitions": {"work_of_separation_J_per_m2": "The energy to part the interface into two relaxed slabs, with the film still strained.", "shortest_distance_across_A": "The shortest distance between an atom of the substrate and one of the film.", "contact_potential_eV": "The film's work function less the substrate's, on the bare faces that join.", "standard_errors": "Rough allowances for tied endings, a field in a slab, charge in r²SCAN's bands or a semimetal's gap on the k-mesh. They aren't statistical, and leave out the method's own error."}, "search": ["the learned potential PET-MAD, with D3's dispersion, relaxed 32 placings of 2 pairs of endings, and has a work of separation of 1.23 J/m² for this one", "Sc₃InN ends, before relaxing and in one cell of its face, in Sc₂N, ScIn at 2.2 Å", "LaS ends, before relaxing and in one cell of its face, in LaS, LaS at 2.9 Å"], "other_endings": ["in the same DFT with Sc₃InN ending in ScIn, Sc₂N at 2.2 Å, which ranks 0.17 J/m² behind: contact potential −1.51 eV and work of separation 1.06 J/m², with a bare work function of 3.61 eV for Sc₃InN and S–Sc nearest across (its joined cell's furthest atom, of In, moved 0.34 Å)", "another pair of endings ties with the first, in this ranking or in the potential's alone, so its values could have come first"], "bonding": "shortest distance across 2.71 Å (S–Sc, the film's atom first); contacts within 1.17 times their covalent radii and 0.7 Å of both atoms' shortest: S–Sc 10.1 per nm² at 2.71–2.79 Å, La–N 5.0 per nm² at 3.03–3.04 Å, La–Sc 10.1 per nm² at 3.18–3.48 Å", "structure": {"cell_A": [[8.906, 0.0, 0.0], [0.0, 8.906, 0.0], [0.0, 0.0, 36.0]], "symbols": "Sc In Sc Sc N Sc In Sc Sc N Sc In Sc Sc N Sc In Sc Sc N Sc In Sc Sc N Sc In Sc Sc N Sc In Sc Sc N Sc In Sc Sc N Sc In Sc Sc N Sc In Sc Sc N Sc In Sc Sc N Sc In Sc Sc N La S La S La S La S La S La S La S La S La S La S La S La S La S La S La S La S La S La S La S La S", "substrate_atoms": 60, "positions_from_the_learned_potential_A": [[2.23, 2.23, 6.5], [8.9, 8.9, 6.59], [0.0, 2.22, 8.67], [2.23, 8.9, 8.67], [2.23, 2.22, 8.68], [2.23, 2.23, 10.89], [0.0, 8.9, 10.93], [0.0, 2.23, 13.12], [2.23, 0.0, 13.12], [2.23, 2.23, 13.12], [2.17, 2.11, 15.34], [0.0, 0.0, 15.42], [0.14, 2.25, 17.85], [2.29, 8.77, 17.86], [2.37, 2.13, 17.52], [2.23, 6.68, 6.5], [8.9, 4.45, 6.59], [0.0, 6.68, 8.67], [2.23, 4.45, 8.67], [2.23, 6.68, 8.68], [2.23, 6.68, 10.89], [0.0, 4.45, 10.93], [0.0, 6.68, 13.12], [2.23, 4.45, 13.12], [2.23, 6.68, 13.12], [2.11, 6.73, 15.34], [8.91, 4.46, 15.32], [8.76, 6.65, 17.85], [2.24, 4.39, 17.35], [2.13, 6.54, 17.52], [6.68, 2.23, 6.5], [4.45, 8.9, 6.59], [4.45, 2.22, 8.67], [6.68, 8.9, 8.67], [6.68, 2.22, 8.68], [6.68, 2.23, 10.89], [4.45, 8.9, 10.93], [4.45, 2.23, 13.12], [6.68, 0.0, 13.12], [6.68, 2.23, 13.12], [6.8, 2.18, 15.34], [4.45, 8.9, 15.32], [4.52, 2.26, 17.34], [6.61, 0.14, 17.86], [6.77, 2.37, 17.52], [6.68, 6.68, 6.5], [4.45, 4.45, 6.59], [4.45, 6.68, 8.67], [6.68, 4.45, 8.67], [6.68, 6.68, 8.68], [6.68, 6.68, 10.89], [4.45, 4.45, 10.93], [4.45, 6.68, 13.12], [6.68, 4.45, 13.12], [6.68, 6.68, 13.12], [6.73, 6.8, 15.34], [4.45, 4.45, 15.21], [4.38, 6.65, 17.34], [6.66, 4.53, 17.35], [6.53, 6.78, 17.52], [2.68, 8.01, 29.22], [3.57, 1.77, 29.5], [3.57, 1.77, 26.38], [2.68, 8.01, 26.37], [2.7, 8.02, 23.4], [3.56, 1.79, 23.36], [3.44, 1.94, 20.37], [2.77, 8.15, 20.45], [4.46, 4.44, 29.22], [5.35, 7.12, 29.5], [5.35, 7.12, 26.38], [4.46, 4.45, 26.37], [4.46, 4.45, 23.52], [5.36, 7.11, 23.37], [5.47, 6.95, 20.38], [4.45, 4.45, 18.98], [8.02, 6.23, 29.22], [0.01, 8.9, 29.5], [0.01, 8.9, 26.38], [8.02, 6.23, 26.37], [8.03, 6.21, 23.4], [0.0, 8.9, 23.53], [0.01, 8.9, 20.65], [8.16, 6.14, 20.44], [0.9, 2.66, 29.22], [1.79, 5.34, 29.5], [1.79, 5.33, 26.38], [0.9, 2.66, 26.37], [0.89, 2.68, 23.4], [1.8, 5.35, 23.37], [1.95, 5.46, 20.38], [0.75, 2.76, 20.45], [6.24, 0.88, 29.22], [7.13, 3.56, 29.5], [7.13, 3.55, 26.38], [6.24, 0.88, 26.37], [6.22, 0.88, 23.41], [7.12, 3.55, 23.36], [6.96, 3.43, 20.37], [6.14, 0.75, 20.45]], "relaxed_positions_A": [[2.23, 2.23, 6.5], [8.9, 8.9, 6.59], [0.0, 2.22, 8.67], [2.23, 8.9, 8.67], [2.23, 2.22, 8.68], [2.23, 2.23, 10.89], [0.0, 8.9, 10.93], [0.0, 2.23, 13.12], [2.23, 0.0, 13.12], [2.23, 2.23, 13.12], [2.19, 2.15, 15.35], [-0.0, -0.0, 15.41], [0.12, 2.27, 17.8], [2.27, 8.79, 17.8], [2.36, 2.14, 17.54], [2.23, 6.68, 6.5], [8.9, 4.45, 6.59], [0.0, 6.68, 8.67], [2.23, 4.45, 8.67], [2.23, 6.68, 8.68], [2.23, 6.68, 10.89], [0.0, 4.45, 10.93], [0.0, 6.68, 13.12], [2.23, 4.45, 13.12], [2.23, 6.68, 13.12], [2.15, 6.71, 15.35], [8.91, 4.45, 15.34], [8.79, 6.63, 17.8], [2.28, 4.38, 17.4], [2.14, 6.55, 17.54], [6.68, 2.23, 6.5], [4.45, 8.9, 6.59], [4.45, 2.22, 8.67], [6.68, 8.9, 8.67], [6.68, 2.22, 8.68], [6.68, 2.23, 10.89], [4.45, 8.9, 10.93], [4.45, 2.23, 13.12], [6.68, 0.0, 13.12], [6.68, 2.23, 13.12], [6.76, 2.19, 15.35], [4.45, 8.91, 15.34], [4.53, 2.28, 17.4], [6.64, 0.12, 17.8], [6.77, 2.36, 17.54], [6.68, 6.68, 6.5], [4.45, 4.45, 6.59], [4.45, 6.68, 8.67], [6.68, 4.45, 8.67], [6.68, 6.68, 8.68], [6.68, 6.68, 10.89], [4.45, 4.45, 10.93], [4.45, 6.68, 13.12], [6.68, 4.45, 13.12], [6.68, 6.68, 13.12], [6.71, 6.76, 15.35], [4.45, 4.45, 15.22], [4.38, 6.63, 17.4], [6.62, 4.53, 17.4], [6.55, 6.77, 17.54], [2.68, 8.01, 29.25], [3.57, 1.78, 29.53], [3.57, 1.78, 26.41], [2.67, 8.01, 26.4], [2.69, 8.02, 23.41], [3.56, 1.79, 23.4], [3.43, 1.92, 20.37], [2.75, 8.13, 20.47], [4.46, 4.45, 29.25], [5.35, 7.12, 29.53], [5.35, 7.12, 26.41], [4.45, 4.45, 26.4], [4.46, 4.45, 23.51], [5.35, 7.11, 23.4], [5.48, 6.98, 20.37], [4.45, 4.45, 19.03], [8.02, 6.23, 29.25], [0.0, 8.9, 29.53], [0.0, 8.9, 26.41], [8.02, 6.23, 26.4], [8.03, 6.22, 23.41], [0.0, 8.9, 23.53], [0.0, 8.9, 20.66], [8.14, 6.15, 20.47], [0.89, 2.67, 29.25], [1.78, 5.34, 29.53], [1.78, 5.34, 26.41], [0.89, 2.67, 26.4], [0.88, 2.68, 23.41], [1.79, 5.34, 23.4], [1.92, 5.47, 20.37], [0.77, 2.75, 20.48], [6.24, 0.89, 29.25], [7.13, 3.56, 29.53], [7.13, 3.56, 26.41], [6.24, 0.89, 26.4], [6.22, 0.88, 23.41], [7.12, 3.56, 23.4], [6.99, 3.42, 20.37], [6.16, 0.76, 20.47]], "largest_force_eV_per_A": 0.017}, "notes_on_the_results": {"warnings": ["The joined cell has rearranged, moving an atom of S in LaS by 1.5 Å, and another search could end elsewhere."]}, "run_times": ["structure search with the learned potential PET-MAD and D3 (100 atoms): 143 s on 16 vCPUs (AMD EPYC).", "r²SCAN+rVV10 relaxation of a slab in our DFT code, 5 runs (40 to 100 atoms): 30 to 217 s each on 16 vCPUs (AMD EPYC, Intel Xeon).", "r²SCAN+rVV10 single point of a slab in our DFT code, 5 runs (40 to 100 atoms): 34 to 434 s each on 16 vCPUs (AMD EPYC, Intel Xeon)."]}